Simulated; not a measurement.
{"formula": "Fe2MnSi", "space_group": "Immm", "property": "relaxed structure and ground state", "method": {"name": "MS2", "program": "VASP 6.6.1", "in_general": "The crystal is relaxed with density functional theory in VASP, a plane-wave PAW code, using MS2, a meta-GGA functional, with spin. DFT starts from a learned potential's guess (PET-MAD or PET-OMat) where that lies near the starting structure, and from the starting structure too where the guess goes far. A few collinear magnetic orders are tried wherever a moment survives, and the relaxation keeps the starting symmetry unless such an order lowers it. All this is at 0 K, for perfectly ordered crystals, without zero-point energy, spin–orbit coupling, a Hubbard U or long-range dispersion forces. VASP gives the energies, forces and stresses, and our own optimiser moves the atoms and the cell, with the stress corrected for the finite cutoff. In our tests, runs on one structure settled in states up to 0.17 eV per atom apart, and volumes were up to 8% too small.", "caveats": ["In our tests on magnetic metals, MS2's runs in VASP on one structure settled in states up to 0.17 eV per atom apart."]}, "caution": "Some of these results are doubtful; see the notes after them.", "structure": {"cell": {"a": 3.82, "b": 3.82, "c": 5.863}, "sites": [["Fe", "4i", 0, 0, 0.2466], ["Mn", "2b", 0, 0.5, 0.5], ["Si", "2d", 0.5, 0, 0.5]], "relaxed_in": "MS2", "starting_structure": "a calculated one from the Materials Project", "before_relaxation": {"space_group": "Fm-3m", "cell": {"a": 5.547}, "sites": [["Fe", "8c", 0.25, 0.25, 0.25], ["Mn", "4a", 0, 0, 0], ["Si", "4b", 0.5, 0.5, 0.5]]}}, "values": {"volume_Å3_per_atom": 10.69, "density_g_per_cm3": 7.56, "formation_energy_eV_per_atom": -0.343, "band_gap_eV": 0.0, "magnetic_order": "antiferromagnetic", "net_spin_moment_μB_per_formula_unit": 0.0, "largest_atomic_spin_moment_μB": 2.14}, "notes_on_the_results": {"notes": ["Relaxed Fe₂MnSi: space group Immm, which is within 0.1 Å of space group I4/mmm, 4 atoms in the primitive cell, 10.69 Å³ per atom, 7.56 g/cm³", "The crystal began in space group Fm-3m with 4 atoms in the primitive cell, and lost some of that symmetry.", "Neighbours: Fe has 4 Mn (2 at 2.40 and 2 at 2.42 Å), 4 Si (2 at 2.40 and 2 at 2.42 Å) and 6 Fe (4 at 2.70, 1 at 2.89 and 1 at 2.97 Å). Mn has 8 Fe (4 at 2.40 and 4 at 2.42 Å) and 4 Si at 2.70 Å. Si has 8 Fe (4 at 2.40 and 4 at 2.42 Å) and 4 Mn at 2.70 Å. The shortest Mn–Mn distance is 3.82 Å and Si–Si 3.82 Å.", "Formation energy: −0.343 eV per atom, from ferromagnetic bcc Fe (space group Im-3m), antiferromagnetic distorted δ-Mn (space group I4/mmm, not its usual form) and Si (space group Fd-3m).", "Magnetism: undecided, since the lowest states are too close to rank with confidence. One has a net moment of 3.0 μB per formula unit, and the results here are for another, which is antiferromagnetic, with no net moment. Spins are opposed in all of the Fe–Mn pairs at 2.40 Å and in none at 2.42 Å. The spins form alternating (100) layers, 1.9 Å apart. In the usual cubic axes of the undistorted crystal, they are (110) layers. The moments within atomic spheres, whose radii are about 0.4 of each atom's shortest bond and so grow with it, are Fe ±1.04, Mn ±2.14 μB.", "This is the lowest state found from 14 collinear starts. On the structure to which parallel spins first relaxed, rougher runs with fewer k-points give the states these energies in meV per Fe or Mn atom, by the share of pairs that are opposed: 1/4 of Fe–Mn at 2.39 Å and half of Fe–Fe at 2.76 Å (0.8 μB on Fe), −35; this order (half of Fe–Mn at 2.39 Å and 2/3 of Fe–Fe at 2.76 Å), −6.5; parallel (0.4 μB on Fe), 0. With each relaxed and with the full k-points, this state lies 3.2 meV per Fe or Mn atom below parallel spins. The order that is lowest in the list ends 0.9 meV per Fe or Mn atom above this one. The list leaves out further states, from +2.3 up.", "Parallel spins gain 40 meV per Fe or Mn atom by a distortion that changes the crystal's symmetry, to which an opposed order led, and the comparison allows for that.", "The list is from before parallel spins gained 40 meV per Fe or Mn atom, so its differences hold much of that gain, and aren't couplings of the spins.", "Band gap (MS2): none, so it is a metal. The density of states at the Fermi level, averaged over about 0.1 eV, is 0.31 per eV per atom."]}, "run_times": {"this_calculation": ["VASP, MS2 single point, 16 runs (light settings): from 59 s (4 atoms, 8×8×8 k-mesh) to 44 min (8 atoms, 256 k-points, spin-polarised) on 4 vCPUs, summing to 2.8 h.", "VASP, MS2 single point, 2 runs (8 atoms, 1,372 k-points, spin-polarised): 15 to 29 min each on 16 vCPUs.", "The learned potential PET-OMat, finite-difference Hessian to precondition DFT's relaxation, 9 runs: from 6 s (4 atoms) to 13 s (8 atoms) on 4 vCPUs (AMD EPYC), summing to 92 s.", "VASP, MS2 relaxation, 2 runs (4 atoms, 432 k-points, spin-polarised, 3 steps): 6.9 to 10 min each on 4 vCPUs (AMD EPYC).", "VASP, MS2 relaxation, 7 runs (spin-polarised): from 5.0 min (4 atoms, 432 k-points, 4 steps) to 41 min (8 atoms, 1,372 k-points, 4 steps) on 16 vCPUs (AMD EPYC), summing to 2.4 h.", "VASP, MS2 single point with band energies (8 atoms, 1,372 k-points, bands at 246 k-points, spin-polarised): 34 min on 16 vCPUs (AMD EPYC).", "Together these used 72 vCPU-hours."]}}